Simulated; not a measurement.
{"step": "HCOOH* → COOH* + H*", "covered_by": "CO*, 8 in the cell, or 7.8 a nm²", "face": "Ir(111)", "about": "Part of a network of reactions for the thermal atomic layer deposition of Ir on itself. The slab was cut from the crystal at rev-vdW-DF2's lattice (a = 3.859 Å), and is 11.1 Å thick, with its lowest 67% of atoms held. In rev-vdW-DF2's tests of this slab with Cl, CO and an adatom, a finer k-mesh than the energies' moved an energy of adsorption by up to 0.02 eV (1.0%), a wider cell (where the site was the same) by 0.05 eV (2.3%), and more held layers by 0.06 eV (2.9%), where the percentages are of those energies' mean size.", "method": "Plane-wave PAW DFT in our DFT code. rev-vdW-DF2 made the structures and vibrations, from starts that learned potentials proposed, and r²SCAN+rVV10, optB88-vdW and RPBE are single points on those structures. optB88-vdW is close kin to rev-vdW-DF2, so their agreement shows little. RPBE has no dispersion, so it binds large fragments too weakly, to the slab and to each other. A star marks what is adsorbed. Energies are electronic, with no zero-point energy unless they say so. PET-MAD ran with D3 dispersion. The slab is Ir96, with its lowest 64 atoms held, in a cell of 1.03 nm² by 27.5 Å, with a dipole correction. Its k-mesh is 2×2 shifted for structures and 3×3 shifted for energies, which are extrapolated from a Gaussian smearing of 0.2 eV. Each energy had a search for lower electronic states. rev-vdW-DF2's also tested for a magnet, and the other methods have spin only where it found one. In a bond or a structure the slab's atoms are marked (s) and the layer's (l), and z is from the slab's highest atom under the layer alone. Atoms count as bonded within 1.22 times the sum of their covalent radii plus 0.1 Å, and hollows of different stacking aren't told apart. Wavenumbers are with the slab held still, so by the reduced mass the stretch of a bond to one of its atoms is too low, by up to about half where that atom is much the lighter. The layer is held still too, so the stretch of a heavy atom's bond to one of its light atoms can be several times too low. The layer's copies are spectators, and whatever the equation names is added to them. Every structure has that same count, which stay whole on the slab but are arranged anew, and its energy is taken against the layer alone, as its own search arranged it, which needn't be the lowest way. What is added can squeeze the spectators into the rest of a small cell, which can cost more than on a wide face at this coverage. Only a metal atom that is added, bare or in a complex, may bond to spectators, and not if one of its ligands is their like. Any other bond to one counts as another species, and so as another step. Whether such a layer would form, or last at a process's temperature, isn't tested here. Each reactant and product is at its lowest found, in a cell of its own with the whole layer.", "the_layer_alone_in_rev-vdW-DF2": {"copies_by_their_bonds": {"C to 1 Ir": 8}}, "search": "The learned potential PET-MAD began 18 scans and 40 guesses with the bonds half made, tried tops in 96 further arrangements of the spectators, and refined the lowest. DFT tried 3 of its lowest paths, and a lower one may exist. Moves between sites, of the spectators too, are taken to be faster than the step.", "known_errors": ["Against 15 barriers of small molecules on Ru, Rh, Ir and NiAl, derived from measurements (three are those of functionals that match molecular beams, one of them RPBE), the mean absolute error was 0.41 eV (46% of the mean size) in rev-vdW-DF2, 0.50 (55%) in r²SCAN+rVV10, 0.35 (39%) in optB88-vdW and 0.16 (18%) in RPBE. On average rev-vdW-DF2 put the 7 from the gas 0.56 eV (77%) too low, the 5 splittings on the surface 0.29 eV (31%) too low and the 3 recombinations 0.28 eV (22%) too high. In rev-vdW-DF2, 29 differences between them of over 0.2 eV (0.87 on average) were 58% off, and 86% had the right sign. So rev-vdW-DF2 missed our pass mark (0.2 eV and 25%, with differences under 50% off and 85% right in sign). RPBE met it. Trends between faces are barely tested. No measured case had a halogen, a precursor or a large ligand, or was on Mo or a silicide.", "That check is of clean faces. Among spectators only two values were checked, water's binding among O on Ru and CO's barrier to burning among O on Rh (with 0.44 of a layer, against the measured 0.5), and the mean absolute error was 0.18 eV (20% of the mean size) in rev-vdW-DF2, 0.33 (37%) in r²SCAN+rVV10, 0.18 (21%) in optB88-vdW and 0.27 (30%) in RPBE. These are too few for a pass.", "A lower arrangement may exist. A fragment that is no step's reactant has seldom had such a start.", "Of 161 random states and tops on covered faces, a search twice as long from another seed found one lower by over 0.1 eV for 29 (18%), by 1.12 eV at most, and only a higher one for 25. It found one for 1 of the 2 that had none.", "In 14 random cases with no spin in the narrower cells, VASP's r²SCAN+rVV10 gave the saddles' heights over their two ends within 0.008 eV of this program's on average (1.0% of their mean size), and 0.04 eV at worst."], "outcome": "The top is a saddle that was converged on DFT's forces, with a negative curvature along its mode. DFT relaxations from its two sides gave the structures before and after it. Those could stop at 0.05 eV/Å, so either may be a shelf and no true minimum. The saddle's mode hardly changes the reacting C–H distance, so it's mainly another motion, such as a turn, a slide or an approach to the slab.", "top_above_the_reactants_eV": {"covered": {"rev-vdW-DF2": 0.75, "r²SCAN+rVV10": 0.77, "optB88-vdW": 0.81, "RPBE": 0.86, "range": "0.11 eV, 14% of their mean size (0.06 eV without RPBE)"}, "clean": {"rev-vdW-DF2": 0.65, "r²SCAN+rVV10": 0.65, "optB88-vdW": 0.7, "RPBE": 0.82}}, "top_above_the_free_molecule_eV": {"covered": {"rev-vdW-DF2": 0.24, "r²SCAN+rVV10": -0.03, "optB88-vdW": 0.25, "RPBE": 1.54, "range": "1.57 eV, 305% of their mean size (0.28 eV without RPBE)", "signs": "too near zero to tell"}, "clean": {"rev-vdW-DF2": -0.09, "r²SCAN+rVV10": -0.31, "optB88-vdW": -0.05, "RPBE": 0.76}}, "top_above_the_products_eV": {"covered": {"rev-vdW-DF2": 1.06, "r²SCAN+rVV10": 1.21, "optB88-vdW": 1.04, "RPBE": 1.04, "range": "0.17 eV, 16% of their mean size (0.17 eV without RPBE)"}, "clean": {"rev-vdW-DF2": 1.35, "r²SCAN+rVV10": 1.52, "optB88-vdW": 1.34, "RPBE": 1.37}}, "reaction_energy_eV": {"covered": {"rev-vdW-DF2": -0.32, "r²SCAN+rVV10": -0.45, "optB88-vdW": -0.23, "RPBE": -0.18, "range": "0.27 eV, 92% of their mean size (0.22 eV without RPBE)", "signs": "agree"}, "clean": {"rev-vdW-DF2": -0.7, "r²SCAN+rVV10": -0.87, "optB88-vdW": -0.64, "RPBE": -0.56}}, "rise_of_the_top_from_the_clean_face_eV": {"rev-vdW-DF2": 0.33, "r²SCAN+rVV10": 0.28, "optB88-vdW": 0.3, "RPBE": 0.78, "range": "0.50 eV, 118% of their mean size (0.05 eV without RPBE)", "signs": "agree"}, "rates": {"about": "By transition-state theory, at kT/h over the highest in free energy of the top and the two sides, with no tunnelling, diffusion or count of equivalent paths. Where two fragments meet, a constant is per site, and is to be multiplied by both coverages. The adsorbate's atoms vibrate harmonically on a rigid slab, with imaginary modes and those under 50 cm⁻¹ raised to that, which understates the entropy of what is loosely bound. They leave out the layer's own vibrations and the entropy of its arrangements.", "°C": [200, 300, 400], "forward": {"rev-vdW-DF2_zero_point_change_to_the_top_eV": -0.08, "rev-vdW-DF2_prefactor_over_the_top_at_300_°C_per_s": "1.7e+12", "log10_rate_constant_per_s": {"rev-vdW-DF2": [5.1, 6.4, 7.3], "r²SCAN+rVV10": [4.9, 6.2, 7.1], "optB88-vdW": [4.5, 5.8, 6.8], "RPBE": [3.9, 5.4, 6.4], "range": [1.2, 1.0, 0.9], "range_without_RPBE": [0.6, 0.6, 0.5]}}, "backward": {"rev-vdW-DF2_zero_point_change_to_the_top_eV": -0.02, "rev-vdW-DF2_prefactor_over_the_top_at_300_°C_per_s": "7.5e+12", "log10_rate_constant_per_s": {"rev-vdW-DF2": [1.7, 3.7, 5.1], "r²SCAN+rVV10": [0.1, 2.3, 3.9], "optB88-vdW": [1.9, 3.9, 5.2], "RPBE": [1.9, 3.9, 5.2], "range": [1.8, 1.6, 1.3], "range_without_RPBE": [1.8, 1.6, 1.3]}}, "from_the_gas": {"about": "Of an ideal gas that is trapped at every collision, and then either leaves or takes this step, on 15 sites a nm². It assumes a free way to where the path begins, which may be a ready hole in the layer, so the real chance may be orders of magnitude lower.", "collisions_per_site_and_s_at_10_Pa": [12000.0, 11000.0, 10000.0], "log10_chance_per_collision_if_the_way_in_is_free": {"rev-vdW-DF2": [-7.1, -6.6, -6.3], "r²SCAN+rVV10": [-4.3, -4.3, -4.3], "optB88-vdW": [-7.2, -6.8, -6.4], "RPBE": [-21.0, -18.1, -16.1], "range": [16.7, 13.8, 11.8], "range_without_RPBE": [2.9, 2.5, 2.1]}}}, "in_rev-vdW-DF2": {"apart": {"HCOOH*": "O to 1 Ir", "H*": "H to 1 Ir", "COOH*": "O to 1 Ir; C to 1 Ir"}, "along_the_path": {"before": {"eV_against_the_top_on_the_structures_mesh": -0.56, "parting_C2–H3_Å": 1.1, "bonded": "O to 1 Ir"}, "top": {"eV_against_the_top_on_the_structures_mesh": 0.0, "parting_C2–H3_Å": 1.17, "bonded": "O to 1 Ir; C to 1 Ir"}, "after": {"eV_against_the_top_on_the_structures_mesh": -1.01, "parting_C2–H3_Å": 2.47, "bonded": "O to 1 Ir; C to 1 Ir; H to 1 Ir"}}, "at_the_top": {"bonds_to_the_slab_Å": {"O1–Ir(s)": [2.08], "C2–Ir(s)": [2.23]}, "own_bonds_Å": {"O1–C2": 1.32, "C2–H3": 1.17, "C2–O4": 1.36, "O4–H5": 0.98}, "bader_charge_e": -0.31, "bader_charges_e": {"O1": -1.01, "C2": 1.13, "H3": 0.03, "O4": -1.05, "H5": 0.59}, "work_function_eV": {"the_layer_alone": 6.23, "with_it": 5.97}, "wavenumbers_cm-1": "101i 142 168 202 255 325 455 620 850 1092 1115 1215 1291 2046 3572", "to_the_nearest_spectators_Å": ["H3–C(l) 2.66", "O1–C(l) 2.94", "O4–O(l) 2.94"], "structure_Å": "O1 0.00 0.00 1.78; C2 0.14 -1.31 1.81; H3 -0.89 -1.86 1.64; O4 0.73 -1.83 2.91; H5 1.16 -1.10 3.41; Ir(s) -0.31 0.40 -0.23; Ir(s) 1.00 -1.91 -0.16; C(l) -0.72 -4.51 1.78; C(l) 1.43 2.56 1.80; O(l) 3.66 -1.61 2.95"}}, "notes": ["In RPBE the reactant lies above the free molecule at this structure, so barriers and rates from that state mean little there."], "doubts": ["The barrier to getting through the layer from the gas has no estimate here, and may be what limits this step."], "run_times": ["a search for a fragment's layers with the learned potential PET-MAD (136 atoms): 3,047 s on 16 vCPUs (AMD EPYC).", "anneals by molecular dynamics, and relaxations with a learned potential, and not DFT (112 atoms): 83 s on one shared H100.", "relaxations with a learned potential, and not DFT (112 atoms): 2 s on one shared H100.", "rev-vdW-DF2 relaxation of a slab in our DFT code, 5 runs (112 atoms): 79 to 158 s each on 16 vCPUs (AMD EPYC).", "rev-vdW-DF2 single point on a slab in our DFT code, with a search for lower electronic states, 3 runs (112 to 117 atoms): 47 to 824 s each on 16 vCPUs (AMD EPYC, Intel Xeon).", "a search for a fragment's poses with the learned potential PET-MAD (101 atoms): 772 s on 16 vCPUs (AMD EPYC).", "a search for a step's saddles with the learned potential PET-MAD, 2 runs (101 to 117 atoms): 1,424 to 2,822 s each on 16 vCPUs (AMD EPYC, Intel Xeon).", "a search for a fragment's poses among spectators with the learned potential PET-MAD (117 atoms): 414 s on 16 vCPUs (Intel Xeon).", "rev-vdW-DF2 search for a saddle and its ends in our DFT code, with the learned potential PET-MAD choosing the steps (117 atoms): 1,556 s on 16 vCPUs (AMD EPYC).", "r²SCAN+rVV10 single point on a slab in our DFT code, with a search for lower electronic states, 2 runs (112 to 117 atoms): 358 to 425 s each on 16 vCPUs (AMD EPYC, Intel Xeon).", "optB88-vdW single point on a slab in our DFT code, with a search for lower electronic states, 2 runs (112 to 117 atoms): 72 to 186 s each on 16 vCPUs (AMD EPYC).", "RPBE single point on a slab in our DFT code, with a search for lower electronic states, 2 runs (112 to 117 atoms): 49 to 155 s each on 16 vCPUs (AMD EPYC, Intel Xeon).", "rev-vdW-DF2 force constants of an adsorbate by finite differences in our DFT code (117 atoms): 668 s on 16 vCPUs (AMD EPYC)."]}